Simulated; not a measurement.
{"formula": "BaCuTe2S4", "space_group": "I-42m", "property": "electric field gradients and quadrupole couplings", "method": {"name": "r²SCAN", "program": "dft", "known_error": "In our tests on 74 crystals, 83 quadrupole couplings of various elements lay typically 10% from the measured ones, and within 25% four times in five, though small ones can be far off."}, "notes": ["The gradients are for atoms at rest. Vzz is the tensor's principal value of largest size. A coupling is the size of eQVzz/h, for the isotope's tabulated quadrupole moment Q (Stone, IAEA, INDC(NDS)-0833, 2021).", "Spin–orbit coupling is left out, which can move the gradients at and beside Te. In our tests it moved some heavy elements' by next to nothing, and Bi's in Bi₂Se₃ by over half."], "caution": "Some of these results are doubtful; see the notes after them.", "structure": {"cell": {"a": 7.1, "c": 7.791}, "sites": [["Ba", "2a", 0, 0, 0], ["Cu", "2b", 0, 0, 0.5], ["Te", "4d", 0, 0.5, 0.25], ["S", "8i", 0.1928, 0.1928, 0.3363]], "relaxed_in": "r²SCAN", "starting_structure": "a calculated one from the Alexandria database"}, "values": {"sites": {"Ba": {"Vzz_1e21_V_per_m2": -5.22, "asymmetry": 0.0, "isotope": "137Ba", "quadrupole_coupling_size_MHz": 29.8, "highest_NQR_line_MHz": 14.9}, "Cu": {"Vzz_1e21_V_per_m2": -1.57, "asymmetry": 0.0, "Vzz_axis": "along c", "isotope": "63Cu", "quadrupole_coupling_size_MHz": 8.37, "highest_NQR_line_MHz": 4.19}, "Te": {"Vzz_1e21_V_per_m2": -74.3, "asymmetry": 0.0}, "S": {"Vzz_1e21_V_per_m2": 15.8, "asymmetry": 0.53, "isotope": "33S", "quadrupole_coupling_size_MHz": 26.5, "highest_NQR_line_MHz": 13.8}}}, "ground_state": {"method": "r²SCAN", "program": "dft", "energy_above_hull_meV_per_atom": 113, "magnetic_order": "none"}, "notes_on_the_results": {"notes": ["By Löwdin's projections, Cu's d orbitals hold 9.72 electrons, and dxy + dx²−y² − (dxz + dyz)/2 − dz² is −0.06, with z along the axis of Vzz. These counts move charge from anions to cations, so they compare only between sites with like neighbours, and to about 0.03 electron. A positive imbalance makes Vzz more positive, but uneven p orbitals, which aren't counted, often outweigh it.", "At Ba, Te and S, a coarser mesh of k-points may change the gradient by up to a quarter, or by 0.04 × 10²¹ V/m² where it is small."]}, "run_times": {"this_property": ["r²SCAN single point with electric field gradients (8 atoms, 13×13×13 k-mesh): 20 s on 16 vCPUs (AMD EPYC).", "r²SCAN single point with electric field gradients (8 atoms, 10×10×10 k-mesh): 37 s on 4 vCPUs (Intel Xeon).", "r²SCAN single point (8 atoms, 8×8×8 k-mesh): 16 s on 4 vCPUs (AMD EPYC).", "Together these used 8.9 vCPU-minutes."]}}